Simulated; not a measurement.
{"formula": "Ag2HgGeSeS3", "space_group": "Cm", "property": "orbital make-up of the electronic states", "method": {"name": "r²SCAN, with Löwdin's projections of the states", "program": "our DFT code", "known_error": "In our tests on 61 crystals, our DFT code and VASP agreed within 0.05 eV on a centre and 1 point on a share nine times in ten, but another choice of orbitals often changes a share by 10 to 60% of itself, and typically moves a centre by 0.1 eV, or by 0.3 for an early metal's d and 0.7 for a metal's p."}, "notes": ["Our DFT code projects the states on free atoms' orbitals, made orthogonal by Löwdin's method, and our own script averages over energy, so counts and shares are approximate.", "A shell's centre is the mean energy of the middle 80% of its filled states, over all its element's atoms, and its marks are the means around their 10% and 90% points. Its count includes its share of the bonds, so a formally empty shell has one too.", "Energies are from the valence-band top, and states are counted down to −12 eV, or −17 for Hg 5d, Ge 4s, Ge 4p, Se 4p and S 3p. A shell may have gaps between its marks, so its centre is a mean and needn't be a level. Weight in a distant band can pull a mark far out, and the centre too.", "The shares of the highest filled and the lowest empty state are means over any states that are degenerate with them. Those within 0.3 eV can differ, since a flatter band nearby can outweigh that state.", "These states are calculated without spin–orbit coupling, which would split Hg 5d and Se 4p, and could mix or swap the make-up of the band edges.", "The remaining notes are on the crystal's structure and ground state.", "The ground state's two gaps alone don't show whether spin–orbit coupling has inverted the bands.", "r²SCAN puts Cu's and Ag's filled d levels too high, so such a compound's gap is typically 0.6 to 1.1 eV too narrow, and can close."], "caution": "Some of these results are doubtful; see the notes after them.", "structure": {"cell": {"a": 8.126, "b": 7.98, "c": 7.122, "beta": 124.19}, "sites": [["Ag", "4b", 0, 0.2254, 0], ["Hg", "2a", 0.4699, 0, 0.4894], ["Ge", "2a", 0.9721, 0, 0.4809], ["Se", "2a", 0.3249, 0, 0.7403], ["S", "2a", 0.858, 0, 0.7019], ["S", "4b", 0.3693, 0.2762, 0.2513]], "relaxed_in": "r²SCAN", "starting_structure": "a calculated one from the Open Quantum Materials Database"}, "values": {"filled_shells": {"Ag 4d": {"electrons_per_atom": 9.8, "centre_eV": -3.2, "lower_mark_eV": -4.5, "upper_mark_eV": -1.4}, "Hg 5d": {"electrons_per_atom": 10.0, "centre_eV": -6.79, "lower_mark_eV": -7.1, "upper_mark_eV": -5.5}, "Ge 4s": {"electrons_per_atom": 1.2, "centre_eV": -10.46, "lower_mark_eV": -14.5, "upper_mark_eV": -6.2}, "Ge 4p": {"electrons_per_atom": 2.2, "centre_eV": null, "lower_mark_eV": null, "upper_mark_eV": -2.3}, "Se 4p": {"electrons_per_atom": 4.7, "centre_eV": -2.74, "lower_mark_eV": -5.8, "upper_mark_eV": -0.5}, "S 3p": {"electrons_per_atom": 4.8, "centre_eV": -3.19, "lower_mark_eV": -6.2, "upper_mark_eV": -0.7}}, "shares_within_0.3_eV_of_the_valence_band_top_percent": {"S 3p": 43, "Se 4p": 28, "Ag 4d": 25, "Hg 5d": 1, "Ge 4p": 1, "the rest": 3}, "shares_within_0.3_eV_of_the_conduction_band_bottom_percent": {"S 3p": 16, "Se 4p": 11, "Ge 4s": 9, "Ag 4d": 5, "Hg 5d": 1, "the rest": 59}, "shares_of_the_highest_filled_state_percent": {"S 3p": 41, "Se 4p": 32, "Ag 4d": 24, "Hg 5d": 1, "Ge 4p": 1, "the rest": 1}, "shares_of_the_lowest_empty_state_percent": {"Ge 4s": 10, "Se 4p": 9, "S 3p": 8, "Ag 4d": 4, "the rest": 69}}, "ground_state": {"method": "r²SCAN", "program": "our DFT code", "energy_above_hull_meV_per_atom": 13, "magnetic_order": "none"}, "notes_on_the_results": {"notes": ["Part of Ge 4p lies far down, among the s bands, which pull its lower mark down to −13.3 eV, and can pull its centre too, which comes out at −6.65 eV, so neither is given as a value.", "At the conduction-band bottom the band is so light that few k-points lie near it, so the shares within 0.3 eV of it may be off by 10 points.", "The rest of the states lies in shells that aren't named, such as most elements' outer s, or in no orbital, as between the atoms. At the conduction-band bottom it is so large that the named shells are a poor description. Most metals' empty p shells aren't projected on, so their neighbours' counts and shares take in part of that weight."]}, "run_times": {"this_property": ["Our DFT code, r²SCAN single point with density of states (8 atoms, 6×6×6 k-mesh, 11×11×11 k-mesh for the density of states): 32 s on 16 vCPUs (AMD EPYC)."]}}